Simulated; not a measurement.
{"formula": "Li2Mg2(SO4)3", "space_group": "Pbcn", "property": "effective masses", "method": {"name": "r²SCAN without spin–orbit coupling or phonons, as the bare bands' conductivity masses, averaged over each edge's carriers at 300 K", "program": "The DFT code and BoltzTraP2 26.3.1", "known_error": "We have no test on bands as narrow as its holes', whose masses depend strongly on the functional, and whose real carriers often hop as small polarons, while in our tests the electrons' masses of 12 semiconductors were 8% off HSE06's."}, "notes": ["A carrier's mass is the harmonic mean over directions.", "The distance to the next band is the least at one k-point, among the states within 0.1 eV of the edge.", "The remaining notes are on the crystal's structure and ground state.", "The gap in r²SCAN is typically 20 to 30% too narrow, by our tests."], "values": {"electron_mass_mₑ": 0.58, "electron_masses_by_direction_mₑ": {"along c": 0.55, "along a": 0.6, "along b": 0.6}, "electron_density_of_states_mass_mₑ": 0.58, "effective_density_of_conduction_states_at_300_K_per_cm3": 1.1e+19, "conduction_bottom_at": "Γ", "distance_to_the_next_conduction_band_eV": 0.76, "hole_mass_mₑ": 4.1, "hole_masses_by_direction_mₑ": {"along b": 2.7, "along a": 3.5, "along c": 12}, "hole_density_of_states_mass_mₑ": 4.2, "effective_density_of_valence_states_at_300_K_per_cm3": 2.2e+20, "valence_top_at": "Γ", "distance_to_the_next_valence_band_eV": 0.0}, "structure": {"cell": {"a": 12.143, "b": 8.56, "c": 8.707}, "sites": [["Li", "8d", 0.1808, 0.2146, 0.2233], ["Mg", "8d", 0.1106, 0.2542, 0.5417], ["S", "4c", 0, 0.4528, 0.25], ["S", "8d", 0.1484, 0.1049, 0.8953], ["O", "8d", 0.0353, 0.1483, 0.9305], ["O", "8d", 0.0629, 0.4535, 0.6412], ["O", "8d", 0.0786, 0.3491, 0.332], ["O", "8d", 0.16, 0.0672, 0.3925], ["O", "8d", 0.1819, 0.1671, 0.7432], ["O", "8d", 0.2226, 0.1697, 0.015]], "relaxed_in": "r²SCAN", "starting_structure": "a measured one from the Crystallography Open Database"}, "ground_state": {"method": "r²SCAN", "program": "dft", "energy_above_hull_meV_per_atom": 0, "magnetic_order": "none"}, "run_times": {"this_property": ["r²SCAN single point with band energies, 6 runs (76 atoms, 18 k-points): from 25 s (bands at 20 k-points) to 2.7 min (bands at 320 k-points) on 16 vCPUs (AMD EPYC), summing to 9.4 min.", "BoltzTraP2, band interpolation and Boltzmann transport (76 atoms, 15 bands, 322 irreducible k-points): 12 s on 4 vCPUs (AMD EPYC).", "Together these used 2.5 vCPU-hours."]}}